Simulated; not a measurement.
{"formula": "Sr2TaN3", "space_group": "C2/c", "property": "Seebeck coefficient against doping and temperature", "of": {"carriers": "holes"}, "method": {"name": "Boltzmann equation at a constant relaxation time, on r²SCAN's bands with spin–orbit coupling", "program": "The DFT code and BoltzTraP2 26.3.1", "known_error": "In our only tests with gaps over 1 eV in r²SCAN, on three oxides and TiCoSb, whose gaps reach 2.2 eV, it fell short of all 14 measured coefficients, typically by a third. Our checks add no k-points between the lines that a note describes, so a value can occasionally be off by several times what they show, above all where many bands cross near an edge, as in a supercell."}, "notes": ["Each mass is that of one parabolic band with as many holes and the same conductivity or Seebeck coefficient.", "The values without an axis are for grains of all orientations side by side. In so low a symmetry the axes are the conductivity's principal ones, which are found anew at each doping and temperature.", "While one sign of carrier conducts, the coefficient depends on how the relaxation time changes with energy, and not on its length. The second set of values has scattering in proportion to the density of states, which in doped crystals missed measurements by more, nearly always falling short, and sometimes had the wrong sign.", "Doping only moves the Fermi level in the static crystal's bands, which is crude at 10²¹ per cm³. Phonon drag and polarons are left out, and whether the crystal can be so doped or so heated isn't calculated.", "The remaining notes are on the crystal's structure and ground state.", "The gap in r²SCAN is typically 20 to 30% too narrow, by our tests."], "caution": "Some of these results are doubtful; see the notes after them.", "structure": {"cell": {"a": 6.014, "b": 11.276, "c": 12.593, "beta": 92.23}, "sites": [["Sr", "8f", 0.2309, 0.116, 0.4234], ["Sr", "8f", 0.2445, 0.2013, 0.8594], ["Ta", "8f", 0.2347, 0.4982, 0.3364], ["N", "4e", 0, 0.5822, 0.25], ["N", "4e", 0, 0.9999, 0.25], ["N", "8f", 0.1714, 0.3373, 0.3745], ["N", "8f", 0.2117, 0.0934, 0.0411]], "relaxed_in": "r²SCAN", "starting_structure": "a measured one from the Crystallography Open Database"}, "values": {"net_doping_per_cm3": [1e+18, 1e+19, 1e+20, 1e+21], "seebeck_coefficient_microvolt_per_K": {"300 K": [678, 480, 287, 110], "600 K": [756, 557, 360, 166], "900 K": [796, 598, 399, 203]}, "seebeck_coefficient_with_scattering_by_density_of_states_microvolt_per_K": {"300 K": [595, 397, 206, 68], "600 K": [698, 500, 304, 120], "900 K": [751, 553, 355, 163]}, "seebeck_coefficient_by_axis_microvolt_per_K": {"best conducting": {"300 K": [678, 480, 287, 109], "600 K": [755, 557, 359, 166], "900 K": [796, 597, 399, 203]}, "second": {"300 K": [706, 508, 312, 120], "600 K": [766, 568, 370, 171], "900 K": [801, 603, 405, 207]}, "third": {"300 K": [626, 428, 236, 83], "600 K": [728, 530, 334, 151], "900 K": [781, 583, 385, 194]}}, "conductivity_over_relaxation_time_1e18_per_ohm_m_s": {"300 K": [0.011, 0.11, 1.0, 8.6], "600 K": [0.0072, 0.072, 0.71, 6.1], "900 K": [0.0052, 0.052, 0.51, 4.6]}, "conductivity_over_relaxation_time_by_axis_1e18_per_ohm_m_s": {"best conducting": {"300 K": [0.021, 0.21, 2.0, 17], "600 K": [0.014, 0.14, 1.4, 12], "900 K": [0.01, 0.1, 1.0, 9.1]}, "second": {"300 K": [0.0069, 0.069, 0.69, 6.5], "600 K": [0.0054, 0.054, 0.54, 4.8], "900 K": [0.0041, 0.041, 0.4, 3.7]}, "third": {"300 K": [0.0041, 0.04, 0.37, 2.1], "600 K": [0.002, 0.02, 0.19, 1.5], "900 K": [0.0013, 0.013, 0.13, 1.1]}}, "fermi_level_below_the_valence_band_top_eV": {"300 K": [-0.14, -0.08, -0.01, 0.07], "600 K": [-0.34, -0.22, -0.1, 0.03], "900 K": [-0.57, -0.39, -0.21, -0.02]}, "conductivity_mass_in_electron_masses": {"300 K": [2.7, 2.7, 2.7, 3.3], "600 K": [3.9, 3.9, 4.0, 4.6], "900 K": [5.4, 5.4, 5.5, 6.1]}, "seebeck_mass_in_electron_masses": {"300 K": [4.2, 4.2, 4.2, 4.0], "600 K": [3.8, 3.8, 3.8, 3.5], "900 K": [3.5, 3.5, 3.5, 3.3]}, "highest_power_factor_over_relaxation_time_1e10_W_per_m_K2_s": {"300 K": 12, "600 K": 17, "900 K": 19}, "doping_at_that_power_factor_per_cm3": {"300 K": 5e+20, "600 K": 8e+20, "900 K": 1e+21}, "seebeck_coefficient_at_that_power_factor_microvolt_per_K": {"300 K": 165, "600 K": 188, "900 K": 203}, "gap_of_these_bands_eV": 2.89}, "ground_state": {"method": "r²SCAN", "program": "dft", "energy_above_hull_meV_per_atom": 0, "magnetic_order": "none"}, "notes_on_the_results": {"notes": ["The bands have a gap of 2.89 eV, against a gap of 2.90 eV without spin–orbit coupling.", "The sums count the calculated bands' states within 1.2 eV of the band edges, with BoltzTraP2's limit on the Fermi function's argument (fd._FD_XMAX) set to 60. For the second set, our script finds the mean squared velocity at each energy in bins of 0.005 meV, on up to eight randomly shifted k-meshes.", "BoltzTraP2 interpolated the bands from 332 k-points that symmetry leaves distinct, and misses further points near the edges by about 3 meV. The crystal's lattice planes lie up to 12.6 Å apart, so each k-point near a band edge was put on a line of 12 across the zone, at right angles to those planes. As a check, the sums were repeated with lines of half as many, and with a Fourier series that is smoother from one line to the next, each time with other random shifts. That changes the given tables of Seebeck coefficients and conductivities by 5% or less, with a coefficient's size taken as at least 86 μV/K and at most 500.", "The highest power factor is sought among the dopings of 10¹⁷ to 10²¹ per cm³ that give the coefficient the carriers' own sign, and leave the Fermi level within 0.5 eV of the gap. At 900 K it is still rising at one of those limits.", "The remaining notes are on the crystal's structure and ground state.", "An estimate puts this formula's other structure higher. It rests on a stored DFT result in the DFT code's r²SCAN+rVV10, shifted by a fit to the scale of the DFT code's r²SCAN. Only the shift depends on a structure that a learned potential relaxed."]}, "run_times": {"this_property": ["r²SCAN+SOC single point with band energies, 2 runs (24 atoms, 24 k-points): 44 s (bands at 34 k-points) and 2.4 min (bands at 129 k-points) on 16 vCPUs (AMD EPYC).", "r²SCAN+SOC single point with band energies, 2 runs (24 atoms, 24 k-points): 2.5 min (bands at 102 k-points) and 6.9 min (bands at 101 k-points) on 16 vCPUs (Intel Xeon).", "BoltzTraP2, band interpolation and Boltzmann transport, 3 runs (24 atoms, 21 bands): from 18 s (170 irreducible k-points) to 28 s (332 irreducible k-points) on 4 vCPUs (AMD EPYC), summing to 65 s.", "Together these used 3.4 vCPU-hours."]}}